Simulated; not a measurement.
{"material": "Ti2GaC", "space_group": "P6_3/mmc (194)", "method": "Plane-wave PAW DFT in our DFT code, on a perfect, fully ordered crystal, which may really be disordered, or stable only at another pressure or temperature. The main method, r²SCAN, relaxed it at 0 K within its space group, and searched its primitive cell for a lower electronic or magnetic state. Its Fermi surface is in r²SCAN, PBEsol, LAK (the meta-GGA of Lebeda, Aschebrock and Kümmel), HSE06 and r²SCAN with spin–orbit coupling, all from that structure and any moments, with no further search. Spin–orbit coupling is left out unless it's named. The interpolated bands were cut into sheets at a row of energies, for a thermal mean at 295 K, and Chambers's formula was summed over the electrons' semiclassical orbits on them, without magnetic breakdown. Except in any section on phonons, the scattering isn't calculated. Every state is assumed to have either the same mean free path λ or the same relaxation time, whose size then cancels from the weak-field Hall coefficient.", "definitions": "The Hall tensor R is that of E = (R B) × J, and is negative for electrons. Its mean is a third of its trace. The Hall density is 1/|eR|, from that mean, and counts the carriers only for a single round pocket. ρλ is the resistivity times an equal path, and its mean is that of the mean conductivity. The Hall mobility is the size of the mean R over the mean resistivity, so in an anisotropic metal it mixes directions. It's left out where the anisotropy is extreme, or puts it above the mobility for every choice of axes. The ballistic conductance is per area of the named plane. x lies along a, y in the plane of a and b, and z at right angles to both.", "tests": "Our tests, as shares of a Hall tensor's largest component (or of 0.5e-10 m³/C, if that is more), for assumed scattering: in the main method, finer meshes and sheets moved about 4,000 metals' tensors at 0 K by a median 0.3%, about one in 100 by over 10%, and the worst by 56%. Our own sum over the triangles stands in for the orbits where the usual sheets failed, where ρλ differs over tenfold between directions, or where the tensors at 0 and 295 K lie very far apart. In PBEsol, VASP with BoltzTraP2 repeated 131 cells of up to 8 atoms within a median 2.5% for equal paths and 5% for equal times, though a tenth were over about 20% off, and the worst 73%. The finer settings moved the mean transverse magnetoresistance at 100 T nm by a median 0.3% of itself and up to 20%, where it's over 0.001%. HSE06's k-mesh is twice as coarse as the others', and neither it nor the phonons' meshes were tested.", "lab_check": "Our Hall coefficients missed their lab check, which was fixed beforehand for equal paths. In 15 nonmagnetic compounds at room temperature, two of them silicides and none an aluminide, the main method's differed from the measured ones by a median 59%, with one sign wrong, and 5 of 14 elements' signs were wrong too. For equal times the compounds' differed by 57%, with no sign wrong. With the phonons' own scattering they differed by 39%, with no sign wrong, in the 14 that gave a value. Most of the measurements are of films or were read off figures, and three doubtful ones were left out. Other studies of three of our worst misses, which we looked for only afterwards, differ from those used by up to tenfold and lie nearer to ours, so these figures may overstate our errors up to twofold.", "series": ["Crystals in P6_3/mmc with 2 C, 2 Ga and 4 X in the primitive cell: Hall coefficients", "Crystals in P6_3/mmc with 2 C, 4 Ti and 2 X in the primitive cell: Hall coefficients"], "doubts": ["Some of these results are doubtful; see the notes after them."], "with_the_phonons'_scattering": {"method": "The linearised Boltzmann equation was solved at 295 K, at each functional's own 0 K lattice and without spin–orbit coupling, with harmonic phonons and their couplings from density-functional perturbation theory. It leaves out thermal expansion, anharmonicity, defects and all other scattering. The mean free path is ρλ over the resistivity, averaged over three axes.", "by_method": {"r²SCAN": {"Hall_coefficient_1e-10_m3_C": {"field along a": 0.801, "field along c": 1.93, "mean": 1.18}, "resistivity_uohm_cm": {"along a": 10.6, "along c": 52.6, "mean": 14.4}, "mean_free_path_nm": 11.2, "Hall_mobility_cm2_V_s": 8.2, "cell_lengths_A": [3.068, 3.068, 13.356]}}, "the_resistivity's_lab_check": "This method missed its lab check. At room temperature the main method differed from the measured phonon-limited resistivities of 10 compounds by a factor of 1.6 on average (7 too low). Studies of one compound can differ by 70%. It differed from 16 less certain values, most of which include defects' resistance, by a factor of 1.9 on average (15 too low)."}, "Hall_coefficient_at_295_K_for_assumed_scattering_1e-10_m3_C": {"r²SCAN": {"equal_mean_free_paths": {"field along a": 0.351, "field along c": 2.07, "mean": 0.925}, "equal_relaxation_times": {"field along a": -3.49, "field along c": 0.826, "mean": -2.05}}, "PBEsol": {"equal_mean_free_paths": {"field along a": 1.73, "field along c": 2.43, "mean": 1.97}, "equal_relaxation_times": {"field along a": -2.63, "field along c": 1.11, "mean": -1.39}}, "LAK": {"equal_mean_free_paths": {"field along a": -0.346, "field along c": 2.01, "mean": 0.439}, "equal_relaxation_times": {"field along a": -4.12, "field along c": 0.784, "mean": -2.48}}, "HSE06": {"equal_mean_free_paths": {"field along a": 0.069, "field along c": 2.13, "mean": 0.756}, "equal_relaxation_times": {"field along a": -4.58, "field along c": 0.905, "mean": -2.75}}, "r²SCAN with spin–orbit coupling": {"equal_mean_free_paths": {"field along a": 0.315, "field along c": 2.06, "mean": 0.897}, "equal_relaxation_times": {"field along a": -3.45, "field along c": 0.816, "mean": -2.03}}}, "its_mean_for_equal_paths": {"sign": "All 5 methods with a value have it positive, though they share that assumption.", "range_across_methods_1e-10_m3_C": 1.53, "as_percent_of_their_mean_size": 150.0, "equal_times_give_the_opposite_sign_in": ["r²SCAN", "PBEsol", "LAK", "HSE06", "r²SCAN with spin–orbit coupling"]}, "by_band_in_r²SCAN_for_equal_paths": {"about": "The bands near the Fermi level, upwards in energy, but for those with next to no part. Two that a screw axis sticks together on a face of the zone count as one.", "bands": [{"percent_of_the_conductivity": 30.7, "part_of_the_mean_Hall_coefficient_1e-10_m3_C": 1.38}, {"percent_of_the_conductivity": 61.6, "part_of_the_mean_Hall_coefficient_1e-10_m3_C": 3.99}, {"percent_of_the_conductivity": 7.6, "part_of_the_mean_Hall_coefficient_1e-10_m3_C": -4.45}]}, "magnetoresistance": {"about": "The rise of the resistivity in a field, in % and to no finer than 0.001, for equal paths. It depends only on the field times the path. A mean is over fields and currents along x, y and z. These values have no lab check.", "transverse_mean": {"r²SCAN": {"100 T nm": 2.1, "1000 T nm": 60.0}, "PBEsol": {"100 T nm": 1.8, "1000 T nm": 56.0}, "LAK": {"100 T nm": 2.0, "1000 T nm": 55.0}, "HSE06": {"100 T nm": 1.6, "1000 T nm": 51.0}, "r²SCAN with spin–orbit coupling": {"100 T nm": 2.6, "1000 T nm": 77.0}}, "longitudinal_mean": {"r²SCAN": {"100 T nm": 0.54, "1000 T nm": 9.6}, "PBEsol": {"100 T nm": 0.47, "1000 T nm": 8.2}, "LAK": {"100 T nm": 0.52, "1000 T nm": 9.1}, "HSE06": {"100 T nm": 0.47, "1000 T nm": 8.0}, "r²SCAN with spin–orbit coupling": {"100 T nm": 0.51, "1000 T nm": 9.1}}, "in_r²SCAN_at_100_T_nm": {"field along x": {"current along x": 0.29, "current along y": 0.69, "current along z": 5.0}, "field along y": {"current along x": 0.68, "current along y": 0.31, "current along z": 5.1}, "field along z": {"current along x": 0.64, "current along y": 0.64, "current along z": 1.0}}}, "Fermi_surface": {"r²SCAN": {"rho_lambda_1e-16_ohm_m2": {"along a": 12.5, "along c": 52.6, "mean": 16.8}, "mean_speed_1e5_m_s": 5.15, "ballistic_conductance_1e15_S_m2": {"(0001)": 0.186, "(10-10)": 0.539, "(11-20)": 0.514, "(10-11)": 0.532}}, "PBEsol": {"rho_lambda_1e-16_ohm_m2": {"along a": 12.6, "along c": 48.2, "mean": 16.7}, "mean_speed_1e5_m_s": 4.84, "ballistic_conductance_1e15_S_m2": {"(0001)": 0.196, "(10-10)": 0.537, "(11-20)": 0.511, "(10-11)": 0.531}}, "LAK": {"rho_lambda_1e-16_ohm_m2": {"along a": 12.5, "along c": 49.7, "mean": 16.6}, "mean_speed_1e5_m_s": 5.38, "ballistic_conductance_1e15_S_m2": {"(0001)": 0.19, "(10-10)": 0.542, "(11-20)": 0.519, "(10-11)": 0.536}}, "HSE06": {"rho_lambda_1e-16_ohm_m2": {"along a": 12.6, "along c": 48.3, "mean": 16.7}, "mean_speed_1e5_m_s": 6.39, "ballistic_conductance_1e15_S_m2": {"(0001)": 0.192, "(10-10)": 0.537, "(11-20)": 0.512, "(10-11)": 0.531}}, "r²SCAN with spin–orbit coupling": {"rho_lambda_1e-16_ohm_m2": {"along a": 12.5, "along c": 53.1, "mean": 16.8}, "mean_speed_1e5_m_s": 5.15, "ballistic_conductance_1e15_S_m2": {"(0001)": 0.184, "(10-10)": 0.538, "(11-20)": 0.514, "(10-11)": 0.532}}}, "at_0_K": {"Hall_coefficient_1e-10_m3_C": {"r²SCAN": {"equal_mean_free_paths": {"field along a": -0.831, "field along c": 1.97, "mean": 0.104}, "equal_relaxation_times": {"field along a": -4.07, "field along c": 0.826, "mean": -2.44}}}, "largest_change_of_a_component_with_finer_meshes_and_sheets_in_r²SCAN": {"equal_mean_free_paths": {"1e-10_m3_C": 0.019, "percent_of_the_largest_component": 1.0}, "equal_relaxation_times": {"1e-10_m3_C": 0.003, "percent_of_the_largest_component": 0.1}}}, "copper_calculated_likewise": {"Hall_coefficient_at_295_K_1e-10_m3_C": {"with_the_phonons'_scattering": {"r²SCAN": -0.399, "PBEsol": -0.389, "RPBE": -0.477}, "equal_mean_free_paths": {"r²SCAN": -0.357, "PBEsol": -0.358, "LAK": -0.35, "HSE06": -0.375}, "equal_relaxation_times": {"r²SCAN": -0.452, "PBEsol": -0.453, "LAK": -0.444, "HSE06": -0.472}}, "transverse_magnetoresistance_at_100_T_nm_percent": {"r²SCAN": 0.027, "PBEsol": 0.027, "LAK": 0.027, "HSE06": 0.028}}, "structure_in_r²SCAN": {"conventional_cell": {"lengths_A": [3.068, 3.068, 13.3555], "angles_deg": [90.0, 90.0, 120.0]}, "primitive_vectors_A": [[3.068, 0.0, 0.0], [-1.534, 2.657, 0.0], [0.0, 0.0, 13.3555]], "fractional_sites": [["Ti", 0.3333, 0.6667, 0.5855], ["Ti", 0.6667, 0.3333, 0.0855], ["Ti", 0.6667, 0.3333, 0.4145], ["Ti", 0.3333, 0.6667, 0.9145], ["Ga", 0.3333, 0.6667, 0.25], ["Ga", 0.6667, 0.3333, 0.75], ["C", 0.0, 0.0, 0.0], ["C", 0.0, 0.0, 0.5]]}, "notes_on_the_results": {"doubts": ["In HSE06 the program warned of a possible lower state, with a gap or unpaired spins, though true metals can get that warning too. None was searched for.", "The mean Hall coefficient's sign depends on the scattering: r²SCAN's for equal paths is the opposite of that for equal times, and so may be wrong.", "In r²SCAN its bands' parts of the mean Hall coefficient for equal paths nearly cancel, so unequal scattering could change even its sign.", "In r²SCAN its ρλ differs 4.2-fold between directions, so a polycrystal's Hall coefficient can lie far from this mean."]}, "run_times": ["r²SCAN relaxation of the crystal, with a search for lower electronic states, in our DFT code (8 atoms): 99 s on 32 vCPUs (Intel Xeon).", "r²SCAN Fermi sheets at 295 K, with their orbits in a magnetic field, in our DFT code (8 atoms): 156 s on 16 vCPUs (AMD EPYC).", "r²SCAN Fermi sheets at 0 K, with their orbits in a magnetic field, in our DFT code, 2 runs (8 atoms): 22 to 28 s each on 16 vCPUs (AMD EPYC 9R45, Intel Xeon).", "PBEsol Fermi sheets at 295 K, with their orbits in a magnetic field, in our DFT code (8 atoms): 107 s on 16 vCPUs (Intel Xeon).", "LAK Fermi sheets at 295 K, with their orbits in a magnetic field, in our DFT code (8 atoms): 90 s on 16 vCPUs (AMD EPYC).", "HSE06 Fermi sheets at 295 K, with their orbits in a magnetic field, in our DFT code (8 atoms): 127 s on 16 vCPUs (AMD EPYC).", "r²SCAN with spin–orbit coupling Fermi sheets at 295 K, with their orbits in a magnetic field, in our DFT code (8 atoms): 80 s on 16 vCPUs (AMD EPYC 9R45).", "r²SCAN phonons and their Hall coefficient, in our DFT code (8 atoms): 1,055 s on 32 vCPUs (AMD EPYC)."]}